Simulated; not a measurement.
{"material": "amorphous SiO₂/largely crystalline HfO₂ with an oxide layer of 75% Nb and 25% Dy", "family": "dipole layers between amorphous silica and largely crystalline hafnia", "design": {"dopant": "Dy", "codopant": "Nb", "share": 75}, "added_cations_1e14_per_cm2": {"Dy": 1.81, "Nb": 5.44}, "method": "Learned potentials made this structure. NEP89 quenched the two films, and PET-MAD relaxed them, and then, with every mass set to 25 u, melted the middle of the stack at 5000 K, held it at 3200 K for 4.5 ps, cooled it to 1400 K in 9 ps and then to 100 K, and relaxed it. r²SCAN in our DFT code at 500 eV (PAW, Γ point, dipole correction) then relaxed it for up to 12 steps, towards 0.12 eV/Å. Atoms tagged 0 stayed where the potentials put them, and those tagged 2 moved as one body. The undoped stacks' and crystalline oxides' values were calculated beforehand in our DFT code, with the same PAW files. A threshold shift is the vacuum step of a blank, which is the same stack with a layer of HfO₂, less this stack's. The learned potential is poor for open 4f shells, so it melted Y in place of Dy, and only the DFT relaxation tells the two apart. There Dy is trivalent, with its 4f electrons held in the core, so their levels are left out of the gap.", "check_against_measurements": "This method missed its check: for six elements, differences between mean shifts were 0.32 V off, where 0.25 was allowed and predicting no change gives 0.44. That supports a large change's direction, and not its size. The other quantities are unchecked. Measured with Dy alone, in other stacks: about −0.25 V from a 1 nm cap, of which an unknown share reached the interface (Van Elshocht et al., Journal of Vacuum Science and Technology B 27, 209, 2009). No measured shift was compared for Nb.", "limits": "There is no silicon channel, gate metal or fixed charge, and the layer was put at the interface by hand. The potentials have no explicit long-range electrostatics. PET-MAD's energies favour large dipoles more than r²SCAN's do, so it probably exaggerates differences between layers. The slab's free faces can set its gap. The melt's height is fixed by an assumed volume for each oxide, which the added thickness mostly repeats.", "note": "This is one small glass. Its step scatters from glass to glass by 0.6 to 1.2 V, depending on the layer, so only the mean of many is a prediction. A state's shares are as our DFT code divides it among the atoms, and another division would give other shares.", "caution": "Some of these results are doubtful; see the notes after them.", "zero_of_the_shifts": "The blank only adds HfO₂ to HfO₂, which should shift nothing, yet its vacuum step lies 0.26 ± 0.05 V from that of the stack with no layer, for an unknown cause. So the zero of these shifts is unsure by about that much, and those from the blank were mostly more negative than the measured ones. This layer's mean shift is negative from the blank and positive from the stack with no layer, so the calculation doesn't show which way it moves a threshold.", "threshold_shift_of_all_cells_V": {"mean": -0.151, "standard_error": 0.07, "cells": 128, "mean_from_the_stack_with_no_layer": 0.113}, "r2SCAN": {"vacuum_step_hafnia_less_silica_eV": 0.48, "slab_gap_eV": 2.824, "highest_filled_state_shares": {"O": 0.95, "Si": 0.0, "Hf": 0.05, "Dy": 0.0, "Nb": 0.0}, "lowest_empty_state_shares": {"O": 0.3, "Si": 0.0, "Hf": 0.05, "Dy": 0.0, "Nb": 0.64}, "threshold_shift_V": -2.073, "largest_force_left_eV_per_angstrom": 0.113, "dopants": {"Dy": {"effective_coordination_number": 5.55, "oxygen_bond_angstrom": 2.276, "share_of_its_oxygens_on_Si": 0.08, "share_of_its_oxygens_on_Hf": 0.58}, "Nb": {"effective_coordination_number": 4.81, "oxygen_bond_angstrom": 1.923, "share_of_its_oxygens_on_Si": 0.0, "share_of_its_oxygens_on_Hf": 0.69}}, "Si_O_Si_bridges": 47, "oxygens_on_one_Si": 2, "O_O_bonds": 0}, "structure_from_the_learned_potentials": {"cell_angstrom": [10.5, 10.5, 30.0], "elements": "O O O Si O Si O Si O O O Si Si O Si O Si O O Si O O O Si Si O O O Si Si O Si O Si O Si O Si O Si O O Si O Si O O O O Si O O O O O O O O O O Si O Si O Si O O O O O Si O O O O O Hf O Hf Hf Hf Hf O O O O Hf O O Hf O O Hf O O Hf O O Hf O O O Hf O O O O Hf O Hf Hf O O O Hf O Hf O Hf O Hf O O Hf O O O O O O O O O O Hf Hf O Hf O Hf O O Hf O O Dy Nb Nb O Dy O O Nb O O O O O Nb Nb O O O O O O Nb O O O", "tags": "00010110010111000001011011011100011010101001101101001010110000110101000111112111221121212222221222112111212122122211121211122221211211212212211211111111111111111111111111", "positions_angstrom": [[5.747, 2.725, 7.791], [1.735, 3.892, 5.822], [0.318, 4.396, 7.969], [6.251, 3.064, 9.245], [6.294, 5.914, 7.651], [4.713, 3.754, 11.729], [1.474, 3.856, 10.171], [0.259, 4.372, 6.341], [9.318, 0.576, 5.56], [8.292, 5.314, 12.427], [5.131, 6.697, 5.555], [9.933, 8.591, 11.394], [0.724, 5.024, 9.361], [0.333, 4.426, 12.489], [8.843, 1.992, 6.221], [10.344, 5.91, 5.938], [7.461, 5.685, 8.753], [9.013, 8.357, 6.2], [1.593, 8.544, 7.924], [6.763, 8.938, 11.285], [6.5, 4.325, 5.6], [5.706, 8.917, 10.027], [0.127, 9.86, 12.122], [5.953, 2.95, 6.202], [1.676, 7.901, 9.377], [6.534, 7.596, 12.251], [3.918, 0.04, 8.787], [9.933, 5.457, 10.281], [9.845, 5.644, 11.879], [4.3, 8.963, 9.162], [9.634, 3.344, 5.731], [9.035, 6.769, 6.402], [1.346, 0.962, 8.593], [1.607, 3.504, 11.729], [5.147, 2.199, 12.209], [6.416, 5.857, 6.022], [0.306, 8.324, 10.083], [2.049, 9.017, 6.442], [6.495, 1.587, 9.895], [10.226, 0.905, 8.624], [7.098, 6.285, 10.217], [4.352, 7.884, 7.894], [3.193, 3.701, 6.55], [1.715, 6.288, 9.267], [6.845, 6.037, 11.808], [0.735, 9.336, 5.584], [3.053, 8.417, 10.082], [5.664, 5.004, 12.259], [9.304, 1.963, 7.79], [6.534, 1.51, 11.506], [8.743, 6.346, 7.975], [9.842, 10.011, 7.897], [0.888, 1.508, 15.517], [4.4, 3.028, 5.637], [8.372, 8.886, 10.984], [3.531, 5.275, 7.031], [5.048, 3.751, 10.132], [1.343, 1.919, 11.889], [7.236, 1.981, 5.886], [2.794, 10.474, 6.549], [9.833, 9.723, 6.297], [7.792, 6.409, 5.447], [10.495, 0.958, 11.777], [9.626, 1.517, 12.997], [3.943, 6.858, 6.657], [9.896, 1.032, 10.238], [7.516, 4.09, 9.07], [10.069, 7.2, 12.286], [2.828, 7.73, 5.844], [3.059, 2.506, 7.672], [2.815, 0.906, 7.902], [6.516, 10.434, 12.018], [3.311, 7.687, 18.351], [3.139, 3.919, 12.133], [8.98, 1.33, 17.134], [3.6, 1.063, 16.532], [0.445, 5.66, 24.123], [3.765, 4.898, 17.789], [8.664, 3.095, 13.581], [0.309, 7.253, 20.304], [2.196, 8.324, 23.018], [7.444, 5.661, 24.123], [9.056, 8.146, 20.904], [0.324, 3.217, 19.063], [7.445, 6.913, 22.539], [5.648, 6.434, 18.97], [9.194, 8.324, 23.021], [9.496, 0.326, 20.148], [7.442, 4.189, 22.735], [5.691, 3.073, 23.025], [0.443, 9.439, 22.735], [9.192, 4.513, 24.55], [7.445, 0.408, 24.129], [7.442, 1.662, 22.547], [7.092, 2.573, 14.619], [0.444, 0.407, 24.129], [5.699, 9.761, 24.55], [2.194, 4.511, 24.552], [0.695, 1.56, 20.348], [2.085, 3.082, 20.865], [7.447, 9.442, 22.732], [5.919, 3.864, 17.251], [5.41, 4.295, 19.309], [2.43, 0.55, 20.54], [5.689, 1.705, 24.501], [6.174, 1.161, 16.532], [2.192, 6.953, 24.49], [2.227, 4.259, 19.142], [5.694, 6.956, 24.492], [3.943, 5.66, 24.121], [9.594, 10.077, 18.222], [3.94, 4.187, 22.733], [9.192, 9.759, 24.553], [9.196, 1.703, 24.501], [3.926, 3.133, 16.796], [7.138, 4.934, 20.21], [7.412, 6.941, 20.369], [2.191, 1.701, 24.503], [8.882, 4.088, 19.568], [5.691, 4.515, 24.547], [7.609, 1.16, 20.459], [5.414, 2.965, 20.913], [3.19, 0.086, 14.107], [2.192, 3.07, 23.028], [0.444, 6.912, 22.537], [3.944, 6.913, 22.537], [2.196, 9.758, 24.548], [4.484, 0.034, 18.847], [9.196, 6.954, 24.495], [3.934, 2.659, 18.932], [9.037, 3.982, 17.555], [0.444, 1.66, 22.546], [3.726, 5.216, 20.257], [5.746, 0.441, 20.907], [9.192, 3.072, 23.026], [3.97, 7.195, 20.243], [3.941, 1.661, 22.545], [5.697, 8.324, 23.018], [1.304, 6.024, 18.855], [3.946, 0.408, 24.128], [3.948, 9.44, 22.734], [5.737, 8.015, 20.903], [7.574, 2.768, 16.662], [0.444, 4.187, 22.735], [4.244, 3.152, 14.893], [4.976, 6.643, 16.899], [5.882, 10.225, 17.742], [0.079, 2.576, 17.028], [2.168, 7.929, 20.898], [5.058, 1.327, 14.478], [8.763, 9.001, 16.644], [9.639, 5.622, 20.484], [1.735, 7.352, 17.205], [0.679, 0.933, 18.178], [8.324, 6.947, 18.546], [9.154, 2.674, 20.956], [1.577, 9.109, 16.344], [7.327, 2.507, 19.006], [4.168, 1.338, 20.454], [2.211, 0.225, 15.637], [5.51, 8.788, 16.718], [7.198, 6.452, 15.963], [9.477, 3.211, 15.391], [7.45, 10.124, 18.84], [0.283, 8.497, 18.66], [7.611, 2.589, 11.915], [8.698, 7.152, 16.763], [0.009, 6.626, 16.449], [2.866, 6.701, 15.973], [1.869, 3.389, 17.133]]}, "structure_after_r2SCAN": {"cell_angstrom": [10.5, 10.5, 30.0], "elements": "O O O Si O Si O Si O O O Si Si O Si O Si O O Si O O O Si Si O O O Si Si O Si O Si O Si O Si O Si O O Si O Si O O O O Si O O O O O O O O O O Si O Si O Si O O O O O Si O O O O O Hf O Hf Hf Hf Hf O O O O Hf O O Hf O O Hf O O Hf O O Hf O O O Hf O O O O Hf O Hf Hf O O O Hf O Hf O Hf O Hf O O Hf O O O O O O O O O O Hf Hf O Hf O Hf O O Hf O O Dy Nb Nb O Dy O O Nb O O O O O Nb Nb O O O O O O Nb O O O", "tags": "00010110010111000001011011011100011010101001101101001010110000110101000111112111221121212222221222112111212122122211121211122221211211212212211211111111111111111111111111", "positions_angstrom": [[5.747, 2.725, 7.791], [1.735, 3.892, 5.822], [0.318, 4.396, 7.969], [6.236, 3.08, 9.254], [6.294, 5.914, 7.651], [4.7, 3.814, 11.719], [1.445, 3.881, 10.164], [0.259, 4.372, 6.341], [9.318, 0.576, 5.56], [8.278, 5.38, 12.407], [5.131, 6.697, 5.555], [9.932, 8.665, 11.398], [0.696, 5.047, 9.365], [0.348, 4.526, 12.464], [8.843, 1.992, 6.221], [10.344, 5.91, 5.938], [7.461, 5.685, 8.753], [9.013, 8.357, 6.2], [1.593, 8.544, 7.924], [6.773, 8.999, 11.271], [6.5, 4.325, 5.6], [5.72, 8.948, 10.006], [0.088, 9.938, 12.144], [5.953, 2.95, 6.202], [1.679, 7.926, 9.389], [6.538, 7.654, 12.225], [3.918, 0.04, 8.787], [9.9, 5.498, 10.266], [9.84, 5.71, 11.868], [4.311, 8.97, 9.163], [9.634, 3.344, 5.731], [9.035, 6.769, 6.402], [1.346, 0.962, 8.593], [1.585, 3.564, 11.732], [5.122, 2.259, 12.199], [6.416, 5.857, 6.022], [0.337, 8.408, 10.102], [2.049, 9.017, 6.442], [6.433, 1.592, 9.883], [10.226, 0.905, 8.624], [7.097, 6.313, 10.198], [4.352, 7.884, 7.894], [3.193, 3.701, 6.55], [1.681, 6.316, 9.263], [6.83, 6.096, 11.792], [0.735, 9.336, 5.584], [3.07, 8.413, 10.08], [5.641, 5.077, 12.234], [9.304, 1.963, 7.79], [6.504, 1.56, 11.498], [8.743, 6.346, 7.975], [9.842, 10.011, 7.897], [0.767, 1.86, 15.456], [4.4, 3.028, 5.637], [8.378, 8.934, 10.953], [3.531, 5.275, 7.031], [5.041, 3.8, 10.116], [1.289, 1.988, 11.9], [7.236, 1.981, 5.886], [2.794, 10.474, 6.549], [9.833, 9.723, 6.297], [7.792, 6.409, 5.447], [10.438, 1.035, 11.794], [9.526, 1.605, 12.966], [3.943, 6.858, 6.657], [9.891, 1.06, 10.225], [7.516, 4.09, 9.07], [10.058, 7.262, 12.262], [2.828, 7.73, 5.844], [3.059, 2.506, 7.672], [2.815, 0.906, 7.902], [6.528, 10.484, 11.993], [3.181, 8.067, 18.237], [3.124, 3.982, 12.087], [8.849, 1.717, 17.076], [3.491, 1.42, 16.424], [0.294, 6.111, 24.026], [3.633, 5.292, 17.668], [8.58, 3.23, 13.53], [0.166, 7.67, 20.214], [2.045, 8.775, 22.922], [7.293, 6.112, 24.026], [8.907, 8.571, 20.786], [0.185, 3.609, 18.957], [7.294, 7.364, 22.443], [5.506, 6.844, 18.874], [9.043, 8.775, 22.924], [9.319, 0.78, 20.084], [7.291, 4.64, 22.638], [5.54, 3.524, 22.928], [0.292, 9.89, 22.639], [9.042, 4.964, 24.454], [7.294, 0.859, 24.032], [7.291, 2.113, 22.451], [7.007, 2.773, 14.551], [0.293, 0.858, 24.033], [5.548, 10.212, 24.454], [2.043, 4.962, 24.456], [0.542, 1.981, 20.287], [1.951, 3.504, 20.757], [7.296, 9.893, 22.635], [5.796, 4.289, 17.135], [5.295, 4.716, 19.202], [2.272, 0.972, 20.476], [5.538, 2.156, 24.405], [6.022, 1.575, 16.554], [2.041, 7.404, 24.394], [2.102, 4.66, 19.025], [5.543, 7.407, 24.396], [3.792, 6.111, 24.024], [9.425, 10.476, 18.194], [3.79, 4.638, 22.636], [9.041, 10.21, 24.457], [9.045, 2.154, 24.405], [3.813, 3.52, 16.69], [7.015, 5.362, 20.104], [7.255, 7.373, 20.291], [2.04, 2.152, 24.407], [8.761, 4.529, 19.46], [5.54, 4.966, 24.45], [7.428, 1.634, 20.386], [5.329, 3.373, 20.805], [3.065, 0.411, 14.018], [2.041, 3.521, 22.931], [0.293, 7.363, 22.441], [3.793, 7.364, 22.441], [2.046, 10.209, 24.452], [4.298, 0.438, 18.786], [9.045, 7.405, 24.398], [3.825, 3.068, 18.826], [8.927, 4.377, 17.43], [0.293, 2.111, 22.449], [3.599, 5.615, 20.139], [5.575, 0.869, 20.833], [9.041, 3.523, 22.93], [3.818, 7.596, 20.154], [3.79, 2.112, 22.449], [5.546, 8.775, 22.922], [1.17, 6.419, 18.747], [3.795, 0.859, 24.032], [3.798, 9.891, 22.638], [5.579, 8.448, 20.792], [7.445, 3.155, 16.617], [0.293, 4.638, 22.639], [4.194, 3.451, 14.788], [4.833, 7.054, 16.802], [5.712, 10.61, 17.718], [-0.043, 2.932, 16.967], [2.027, 8.347, 20.79], [4.954, 1.559, 14.518], [8.552, 9.441, 16.599], [9.536, 6.028, 20.391], [1.602, 7.715, 17.104], [0.538, 1.306, 18.123], [8.188, 7.317, 18.462], [8.995, 3.131, 20.856], [1.462, 9.476, 16.262], [7.195, 2.945, 18.874], [4.007, 1.766, 20.38], [2.088, 0.575, 15.547], [5.348, 9.202, 16.641], [7.073, 6.895, 15.862], [9.392, 3.542, 15.282], [7.271, 10.543, 18.816], [0.114, 8.891, 18.556], [7.558, 2.688, 11.822], [8.557, 7.59, 16.687], [-0.145, 7.061, 16.322], [2.724, 7.06, 15.869], [1.755, 3.758, 17.035]]}, "notes_on_the_results": {"known_limit": "Where our DFT code holds a lanthanide's 4f shell in the core, it uses pslibrary's PAW files with an added f projector. That projector was set by agreement with VASP, so a repeat in VASP isn't wholly independent. "}, "run_times": ["melt and quench of 2 cells with the learned potential PET-MAD, 64 runs (170 atoms): 2,602 to 6,623 s each on 4 vCPUs (AMD EPYC, Intel Xeon).", "r²SCAN relaxation in our DFT code, 128 runs (170 atoms): 112 to 731 s each on 16 vCPUs (AMD EPYC, Intel Xeon).", "HSE06 single point in our DFT code, 4 runs (170 atoms): 587 to 910 s each on 16 vCPUs (AMD EPYC, Intel Xeon)."]}